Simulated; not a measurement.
{"formula": "P3N3Br3F3", "space_group": "Cmc2_1", "property": "orbital make-up of the electronic states", "method": {"name": "r²SCAN+rVV10, with Löwdin's projections of the states", "program": "our DFT code", "known_error": "In our tests on 61 crystals, our DFT code and VASP agreed within 0.05 eV on a centre and 1 point on a share nine times in ten, but another choice of orbitals often changes a share by 10 to 60% of itself, and typically moves a centre by 0.1 eV, or by 0.3 for an early metal's d and 0.7 for a metal's p."}, "notes": ["Our DFT code projects the states on free atoms' orbitals, made orthogonal by Löwdin's method, and our own script averages over energy, so counts and shares are approximate.", "A shell's centre is the mean energy of the middle 80% of its filled states, over all its element's atoms, and its marks are the means around their 10% and 90% points. Its count includes its share of the bonds, so a formally empty shell has one too.", "What a shell has below the lowest energy that is counted, as in the 2s bands of N, O and F, is left out, so its count can be short.", "Energies are from the valence-band top, and states are counted down to −12 eV. A shell may have gaps between its marks, so its centre is a mean and needn't be a level. Weight in a distant band can pull a mark far out, and the centre too.", "The shares of the highest filled and the lowest empty state are means over any states that are degenerate with them. Those within 0.3 eV can differ, since a flatter band nearby can outweigh that state.", "These states are calculated without spin–orbit coupling, which would split Br 4p.", "The remaining notes are on the crystal's structure and ground state.", "In a crystal of molecules, the gap in r²SCAN+rVV10 was typically 35 to 45% narrower than by G₀W₀ in our tests."], "caution": "Some of these results are doubtful; see the notes after them.", "values": {"filled_shells": {"P 3p": {"electrons_per_atom": 1.4, "centre_eV": -5.9, "lower_mark_eV": -8.9, "upper_mark_eV": -2.2}, "N 2p": {"electrons_per_atom": 4.3, "centre_eV": -2.85, "lower_mark_eV": -8.5, "upper_mark_eV": -0.4}, "Br 4p": {"electrons_per_atom": 5.1, "centre_eV": -1.6, "lower_mark_eV": -4.7, "upper_mark_eV": -0.4}, "F 2p": {"electrons_per_atom": 5.5, "centre_eV": -5.79, "lower_mark_eV": -8.5, "upper_mark_eV": -3.8}}, "shares_within_0.3_eV_of_the_valence_band_top_percent": {"Br 4p": 51, "N 2p": 44, "F 2p": 2, "P 3p": 1, "the rest": 2}, "shares_within_0.3_eV_of_the_conduction_band_bottom_percent": {"Br 4p": 28, "P 3p": 13, "F 2p": 7, "N 2p": 2, "the rest": 49}, "shares_of_the_highest_filled_state_percent": {"Br 4p": 54, "N 2p": 41, "F 2p": 2, "P 3p": 1, "the rest": 2}, "shares_of_the_lowest_empty_state_percent": {"Br 4p": 25, "P 3p": 5, "F 2p": 5, "N 2p": 3, "the rest": 62}}, "structure": {"cell": {"a": 12.304, "b": 9.885, "c": 7.771}, "sites": [["P", "4a", 0, 0.1591, 0], ["P", "8b", 0.112, 0.2985, 0.2485], ["N", "4a", 0, 0.346, 0.3283], ["N", "8b", 0.1098, 0.191, 0.0973], ["Br", "4a", 0, 0.2457, 0.7442], ["Br", "8b", 0.2127, 0.4693, 0.1812], ["F", "4a", 0, 0.0065, 0.9555], ["F", "8b", 0.1803, 0.2364, 0.3957]], "relaxed_in": "r²SCAN+rVV10", "starting_structure": "a measured one from the Crystallography Open Database"}, "ground_state": {"method": "r²SCAN+rVV10", "program": "our DFT code", "energy_above_hull_meV_per_atom": 29, "magnetic_order": "none"}, "notes_on_the_results": {"notes": ["The rest of the states lies in shells that aren't named, such as most elements' outer s, or in no orbital, as between the atoms. At the conduction-band bottom it is so large that the named shells are a poor description.", "The remaining notes are on the crystal's structure and ground state.", "Its volume ends 7% smaller than in the measured structure from which it began. The calculation leaves out thermal and zero-point expansion."]}, "run_times": {"this_property": ["Our DFT code, r²SCAN+rVV10 single point with density of states (24 atoms, 4×4×4 k-mesh, 448-point k-mesh for the density of states): 75 s on 16 vCPUs (AMD EPYC)."]}}